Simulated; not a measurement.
{"formula": "SrMgPd", "space_group": "Pnma", "property": "phonon-limited electrical resistivity", "method": {"name": "Harmonic phonons and their coupling to the electrons by linear response in r²SCAN, without spin–orbit coupling, and then the Boltzmann equation, whose result our own script scales to the converged plasma energy", "program": "dft", "known_error": "In our tests it gave 0.35 to 1.6 times the measured resistivities of 37 compounds, and typically 0.85 times."}, "notes": ["Sr and Mg are ordered here on sites with like surroundings, over which a real sample may mix them at random. The resistivity is the ordered model's. Scattering by disorder is left out, and can far outweigh the phonons', so the disordered alloy's may be many times higher.", "The mesh of phonons stands for a supercell 12 Å wide. The electrons' smearing of 0.4 eV, with which the phonons were calculated, can hide a weak charge-density wave. For the sums over the Fermi surface, the phonons and their coupling were interpolated onto a much denser mesh.", "The resistivity that is given without an axis is the inverse of the conductivity's mean over directions, the mean free path is a mean too, and the plasma energy a root mean square.", "In our tests on 20 superconductors, λ in r²SCAN was typically 1.5 times the value inferred from experiment."], "caution": "Some of these results are doubtful; see the notes after them.", "values": {"resistivity_300K_microohm_cm": 14, "resistivity_by_axis_300K_microohm_cm": {"a": 13, "b": 11, "c": 18}, "resistivity_rise_300K_percent_per_K": 0.35, "resistivity_77K_microohm_cm": 2.5, "resistivity_of_8nm_wire_along_best_of_three_axes_300K_microohm_cm": 23, "current_weighted_mean_free_path_300K_nm": 15, "drude_lifetime_300K_fs": 23, "electronic_thermal_conductivity_by_wiedemann_franz_300K_W_per_m_K": 53, "plasma_energy_eV": 4.0, "plasma_energy_by_axis_eV": {"a": 4.0, "b": 4.4, "c": 3.5}, "root_mean_square_fermi_speed_1e6_m_per_s": 0.62, "states_of_both_spins_at_fermi_level_per_eV_per_atom": 0.4, "electron_phonon_coupling_lambda": 0.19, "transport_electron_phonon_coupling": 0.19, "phonon_energy_below_which_half_of_the_transport_coupling_lies_meV": 11, "phonon_energy_below_which_half_of_the_resistivity_at_77K_lies_meV": 10}, "structure": {"cell": {"a": 7.646, "b": 4.453, "c": 8.794}, "sites": [["Sr", "4c", 0.0292, 0.25, 0.1782], ["Mg", "4c", 0.135, 0.25, 0.5593], ["Pd", "4c", 0.2797, 0.25, 0.8814]], "relaxed_in": "r²SCAN", "starting_structure": "a calculated one from the Materials Cloud three-dimensional crystals database, as copied in the data set Massive Atomic Diversity"}, "ground_state": {"method": "r²SCAN", "program": "dft", "energy_above_hull_meV_per_atom": 0, "magnetic_order": "none"}, "notes_on_the_results": {"notes": ["In μΩ cm, the resistivity is 1207 times the transport coupling, λ_tr, over the square of the plasma energy in eV, times 0.97 for how fully 300 K excites the phonons, and times 0.99 for the rest: the current favours the states that scatter least, and the bands change within kT of the Fermi level. The rise with temperature and the value at 77 K are by Ziman's formula, which at 77 K lay 10 to 80% above the full Boltzmann equation in our tests.", "The wire is a square one along b, the best of three directions at right angles, whose walls scatter every electron diffusely. Wires in other directions may differ: in our two tests on cubic metals, they gave up to 7% more in NiAl, and about twice as much in ReO₃.", "The mean free path isn't scaled to the converged plasma energy, and its convergence with the mesh for the Fermi surface wasn't checked. With an eighth of the points on the mesh for the Fermi surface, the resistivity comes out within 1%, and the wire's differs by under 1%. The full mesh's density of states is within 3% of the converged one. The phonons' own mesh wasn't refined. At q = (0, 0, 0.5), q = (0, 0.5, 0.5), q = (0.5, 0, 0), q = (0.5, 0, 0.5), q = (0.5, 0.5, 0) and q = (0.5, 0.5, 0.5) in the reciprocal axes of the cell that is given, where a distortion would double the primitive cell, the phonons are merely interpolated, so an instability there could be missed."]}, "run_times": {"this_property": ["r²SCAN single point (12 atoms, 45 k-points): 11 s on 4 vCPUs (AMD EPYC).", "r²SCAN single point (12 atoms, 320 k-points): 11 s on 16 vCPUs (AMD EPYC).", "r²SCAN relaxation (12 atoms, 144 k-points, 3 steps): 9 s on 16 vCPUs (AMD EPYC).", "r²SCAN DFPT electron–phonon coupling with its ground state, Boltzmann resistivity and Eliashberg equations (12 atoms, 108 k-points, 4-point q-mesh, 2,048-point fine k- and q-mesh): 1.7 h on 60 vCPUs (Intel Xeon).", "Together these used 105 vCPU-hours."]}}